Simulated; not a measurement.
{"formula": "LiTlUTe3", "space_group": "Cmcm", "property": "magnetic ordering temperature, exchange couplings and magnons", "method": {"name": "r²SCAN+rVV10 fit to collinear orders' energies, with a classical Monte Carlo", "program": "The DFT code and UppASD 6.0.2", "known_error": "Our tests had too few crystals with such spins to give its error."}, "notes": ["The couplings are from the energies of collinear orders, with the relaxed crystal held. 12 runs were made, in cells of up to 24 atoms. The k-meshes have 32 to 81 points. The order's distortion, which is averaged out of the structure, is left out of these runs too. It lowers the calculated order, so the model can understate that order's stability and its ordering temperature.", "The Curie–Weiss temperature is much rougher than an ordering temperature, and can have the wrong sign where couplings compete.", "With the same couplings, quantum spins S would have mean-field and Curie–Weiss temperatures (S + 1)/S times as large as these classical ones.", "The remaining notes are on the crystal's structure and ground state.", "A partly filled 5f shell has several states in r²SCAN, and a calculation can end in one that is up to 0.1 eV per atom above the lowest, with another gap and another ranking of the magnetic orders.", "The ground state's moments on uranium are the spins alone, without the orbital moments that spin–orbit coupling brings. The real moments on uranium, and their order, may be quite different, or they may vanish.", "With moments on an open 5f shell, the gap in r²SCAN+rVV10 was typically one to two thirds of HSE06's in our tests, both without spin–orbit coupling, which may narrow them.", "With spin–orbit coupling a gap in r²SCAN+rVV10 is usually too narrow, so it needn't be nearer the real one than the gap without.", "r²SCAN+rVV10 can choose the wrong magnetic order, or give one to a crystal that really has none."], "caution": "Some of these results are doubtful; see the notes after them.", "structure": {"cell": {"a": 4.503, "b": 14.655, "c": 11.644}, "sites": [["Li", "4c", 0, 0.4631, 0.25], ["Tl", "4c", 0, 0.7462, 0.25], ["U", "4a", 0, 0, 0], ["Te", "4c", 0, 0.0698, 0.25], ["Te", "8f", 0, 0.3637, 0.0516]], "relaxed_in": "r²SCAN+rVV10", "starting_structure": "a calculated one from the Open Quantum Materials Database"}, "values": {"neel_temperature_K": null}, "ground_state": {"method": "r²SCAN+rVV10", "program": "dft", "energy_above_hull_meV_per_atom": 32, "magnetic_order": "antiferromagnetic"}, "notes_on_the_results": {"notes": ["The fit is too poor for any of the figures below to be given as a value. Such a misfit comes from couplings of more than two spins, from orbitals that are filled differently in different orders, or from longer couplings than could be fitted.", "They are fitted to E = −Σ J e·e over pairs of unit vectors, so a positive J favours parallel spins. There are 4 couplings, out to 7.7 Å, which take in those of longer bonds. Of the couplings, 1 is too small to tell from none, and taken as none. The model lacks a coupling between spins two steps apart along a row of neighbours, at 9.0 Å, which no order in a merely doubled cell can show. The fit misses the energies by 1.7 meV per spin, where those energies span 21 meV per spin. The spins are U 2.0 μB, by the orders' net moments. Spin–orbit coupling is left out, and the functional describes the f moments of U badly, so what follows may be far from the truth.", "The chief couplings in meV, each with the first atom's number of such neighbours and how their spins lie: U–U −5.11 (2 at 4.50 Å, opposed), +4.52 (2 at 5.82 Å, parallel), +1.37 (4 at 7.36 Å, opposed).", "All of one atom's couplings add up to: U +13.8 meV. In such a sum each counts as positive where it favours this order. In the model, parallel spins lie 4.7 meV per spin above this order, with the structure held.", "In the model this order is stable against every small turn, so no spiral, canting or other order lies lower.", "In a classical Monte Carlo (UppASD) it orders at 15 K, against 53 K in mean field. In one direction its order has next to no stiffness, since its layers or chains are hardly coupled or since couplings cancel, and a lone layer or chain of such spins never quite orders. So the Monte Carlo's figure is only an estimate: the temperature at which the order spreads across the finite sample that was simulated, or across one of its layers. Whether and where the real crystal orders would depend on its anisotropy and on quantum fluctuations, which are left out. The Curie–Weiss temperature is +17 K for these classical spins.", "Magnons, by UppASD's linear spin-wave theory without anisotropy: their band is 23 meV wide, and long waves travel at 3.6 km/s in the fastest direction. The long waves' speed in the slowest direction couldn't be settled.", "The remaining notes are on the crystal's structure and ground state.", "In its magnetic order, a distortion shifts atoms by up to 0.01 Å, which is averaged out in the structure that is given.", "The ground state's band edges weren't searched for again with spin–orbit coupling, so its gap with that may be too wide."]}, "run_times": {"this_property": ["r²SCAN+rVV10 single point, 12 runs (spin-polarised): from 19 s (12 atoms, 81 k-points) to 77 s (24 atoms, 32 k-points) on 16 vCPUs (Intel Xeon), summing to 8.9 min.", "UppASD, classical Heisenberg Monte Carlo temperature scan with the model's ground state and spin waves (4 spins and 16 couplings per cell, supercells of some thousands of spins): 37 s on 16 vCPUs (AMD EPYC).", "Together these used 2.5 vCPU-hours."]}}